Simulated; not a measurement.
{"formula": "CaEu4F10", "space_group": "Immm", "property": "magnetic ground state among collinear orders", "method": {"name": "r²SCAN", "program": "dft", "known_error": "On compounds whose moments are Eu's in our tests, it told rightly whether a magnet has a net moment or is an antiferromagnet in 40 of 65, gave a net moment to 25 of the 51 antiferromagnets, and gave moments to all 6 that have no magnetic order. Its competing phases and elements may have used any of our builds. Put on one zero, their energies agreed within 0.13 meV per atom in nine of ten, but about one magnetic run in fifty ended in another state."}, "notes": ["The moments are spins alone, and a site's is that within a sphere whose radius is about 0.4 of its atom's shortest bond.", "A label such as Eu1 counts that element's sites, in the structure's order.", "r²SCAN can make the volume of a compound of divalent Eu 5% too small.", "r²SCAN puts europium's filled 4f states too high, so the real gap may be much wider than r²SCAN's."], "caution": "Some of these results are doubtful; see the notes after them.", "values": {"magnetic_order": "ferromagnetic", "kind_of_order_is_decided_in_this_method": false, "net_moment_μB_per_formula_unit": 28.0, "magnetisation_T": 1.38, "site_moments_μB": {"Eu1": 6.77, "Eu2": 6.77}, "list_of_orders": [{"order": "parallel spins", "energy_meV_per_magnetic_atom": 0}, {"order": "spins opposed in all of the Eu2–Eu2 pairs at 3.93 Å, none of the Eu1–Eu2 pairs at 4.07 Å, none of the Eu1–Eu1 pairs at 4.09 Å and none of the Eu1–Eu2 pairs at 4.15 Å", "energy_meV_per_magnetic_atom": 0.4}, {"order": "spins opposed in none of the Eu2–Eu2 pairs at 3.93 Å, none of the Eu1–Eu2 pairs at 4.07 Å, all of the Eu1–Eu1 pairs at 4.09 Å and all of the Eu1–Eu2 pairs at 4.15 Å", "energy_meV_per_magnetic_atom": 0.6}]}, "structure": {"cell": {"a": 4.057, "b": 5.744, "c": 20.247}, "sites": [["Ca", "2a", 0, 0, 0], ["Eu", "4i", 0, 0, 0.1982], ["Eu", "4i", 0, 0, 0.403], ["F", "4h", 0, 0.2665, 0.5], ["F", "8l", 0, 0.2432, 0.0947], ["F", "8l", 0, 0.2476, 0.3009]], "relaxed_in": "r²SCAN", "starting_structure": "a calculated one, made by putting other elements into a structure from the Materials Project or the Crystallography Open Database and relaxing it with the learned potential PET-OMat"}, "ground_state": {"method": "r²SCAN", "program": "dft", "energy_above_hull_meV_per_atom": 9}, "notes_on_the_results": {"notes": ["By their coarse meshes of k-points, the list's energies can be several meV off.", "The lowest orders that were compared lie within 1 meV per magnetic atom of each other, so in this method the crystal would order only below about 10 K, if at all, unless other pairs of spins couple more strongly.", "The magnetic order is undecided, since the lowest states are too close to rank with confidence. One of them has opposed spins and no net moment, and the values are for another.", "This is the lowest state found from 22 collinear starts. The list's distances and energies, per Eu, are from rougher runs with fewer k-points, on the structure relaxed from parallel spins. With the full k-points, and relaxed only where that promised a gain, the best other state lies 0.4 meV per Eu higher. The gap depends on the order: in r²SCAN and on the same k-points, another state, with opposed spins and no net moment, has a gap that is 0.14 eV wider. The list leaves out further states, from +0.9 up."]}}